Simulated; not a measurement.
{"formula": "BaSr2In6O12", "space_group": "P-6", "property": "band gap under pressure", "method": {"name": "r²SCAN, from cells of slightly less and more volume with the shape and atoms relaxed, at 0 K", "program": "dft", "known_error": "In our tests of r²SCAN on nine mostly stiff crystals without moments, the gap's dE/d ln V was on average 1.0 eV from the measured one and its dE/dP 7 meV per GPa, though a soft crystal's error per GPa can be many times that."}, "notes": ["The remaining notes are on the crystal's structure and ground state.", "The gap in r²SCAN is typically 20 to 30% too narrow, by our tests."], "structure": {"cell": {"a": 9.996, "c": 3.313}, "sites": [["Ba", "1a", 0, 0, 0], ["Sr", "1c", "1/3", "2/3", 0], ["Sr", "1f", "2/3", "1/3", 0.5], ["In", "3j", 0.0016, 0.3506, 0], ["In", "3k", 0.3494, 0.3487, 0.5], ["O", "3j", 0.115, 0.8035, 0], ["O", "3j", 0.5223, 0.3969, 0], ["O", "3k", 0.1215, 0.52, 0.5], ["O", "3k", 0.2873, 0.104, 0.5]], "relaxed_in": "r²SCAN", "starting_structure": "a calculated one from the Materials Project"}, "values": {"gap_slope_with_pressure_meV_per_GPa": 41.5, "gap_slope_with_log_volume_eV": -5.89, "least_direct_gap_slope_with_log_volume_eV": -6.66, "hydrostatic_bulk_modulus_GPa": 142}, "ground_state": {"method": "r²SCAN", "program": "dft", "energy_above_hull_meV_per_atom": 18, "band_gap_eV": 2.59, "magnetic_order": "none"}, "notes_on_the_results": {"notes": ["With 2% less and more volume (steps of 0.02 in ln V), and the shape and atoms relaxed, the pressure changes by +2.96 and −2.72 GPa, which is a bulk modulus of 142 GPa. Each 1% of volume changes a by 0.37% and c by 0.25%.", "The r²SCAN gap changes by +118 meV when squeezed and by −117 meV when stretched, so dE/d ln V is −5.89 eV and dE/dP is 41.5 meV per GPa.", "The least direct gap changes by +135 meV when squeezed and by −132 meV when stretched, so its dE/d ln V is −6.66 eV and its dE/dP is 46.9 meV per GPa.", "The remaining notes are on the crystal's structure and ground state.", "The crystal's relaxation began in space group P3 with 21 atoms in the primitive cell, and ended within 0.03 Å of the higher symmetry of space group P-6."]}, "run_times": {"this_property": ["r²SCAN relaxation in a fixed cell, 5 runs (21 atoms, 144 k-points): from 14 s (1 step) to 30 s (4 steps) on 16 vCPUs (AMD EPYC), summing to 1.9 min.", "r²SCAN single point with band energies, 3 runs (21 atoms, 45 k-points, bands at 43 k-points): 13 to 14 s each on 16 vCPUs (AMD EPYC), summing to 41 s.", "Together these used 41 vCPU-minutes."]}}